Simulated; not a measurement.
{"material": "amorphous SiO₂/largely crystalline HfO₂ with an oxide layer of 50% Al and 50% Tc", "family": "dipole layers between amorphous silica and largely crystalline hafnia", "design": {"dopant": "Tc", "codopant": "Al", "share": 50}, "added_cations_1e14_per_cm2": {"Al": 3.63, "Tc": 3.63}, "method": "Learned potentials made this structure. NEP89 quenched the two films, and PET-MAD relaxed them, and then, with every mass set to 25 u, melted the middle of the stack at 5000 K, held it at 3200 K for 4.5 ps, cooled it to 1400 K in 9 ps and then to 100 K, and relaxed it. r²SCAN at 500 eV (PAW, Γ point, dipole correction) then relaxed it for up to 12 steps, towards 0.12 eV/Å. Atoms tagged 0 stayed where the potentials put them, and those tagged 2 moved as one body. The undoped stacks' and crystalline oxides' values were calculated beforehand in the DFT code, with the same PAW files. A threshold shift is the vacuum step of a blank, which is the same stack with a layer of HfO₂, less this stack's. In trials with Tc alone, no chain of bonds joined the silica to the hafnia in 8 of 11 cells. The shift of such a cell is that of two separate faces with the oxide between them, and not of a bonded gate stack.", "check_against_measurements": "This method missed its check: for six elements, differences between mean shifts were 0.32 V off, where 0.25 was allowed and predicting no change gives 0.44. That supports a large change's direction, and not its size. The other quantities are unchecked. Measured with Al alone, in other stacks: +40 mV for each 10¹⁴/cm² (Suarez-Segovia et al., IEEE Electron Device Letters), and +0.12 V for 0.56 nm of its oxide (Zheng et al., IEEE Transactions on Electron Devices, 2022). No measured shift was compared for Tc.", "limits": "There is no silicon channel, gate metal or fixed charge, and the layer was put at the interface by hand. The potentials have no explicit long-range electrostatics. PET-MAD's energies favour large dipoles more than r²SCAN's do, so it probably exaggerates differences between layers. The slab's free faces can set its gap. The melt's height is fixed by an assumed volume for each oxide, which the added thickness mostly repeats.", "note": "This is one small glass. Its step scatters from glass to glass by 0.6 to 1.2 V, depending on the layer, so only the mean of many is a prediction. A state's shares are as the DFT code divides it among the atoms, and another division would give other shares.", "zero_of_the_shifts": "The blank only adds HfO₂ to HfO₂, which should shift nothing, yet its vacuum step lies 0.26 ± 0.05 V from that of the stack with no layer, for an unknown cause. So the zero of these shifts is unsure by about that much, and those from the blank were mostly more negative than the measured ones.", "r2SCAN": {"vacuum_step_hafnia_less_silica_eV": -0.721, "slab_gap_eV": 0.846, "highest_filled_state_shares": {"O": 0.95, "Si": 0.0, "Hf": 0.05, "Tc": 0.0, "Al": 0.0}, "lowest_empty_state_shares": {"O": 0.44, "Si": 0.0, "Hf": 0.01, "Tc": 0.51, "Al": 0.03}, "threshold_shift_V": -0.247, "largest_force_left_eV_per_angstrom": 0.116, "dopants": {"Al": {"effective_coordination_number": 4.01, "oxygen_bond_angstrom": 1.783, "share_of_its_oxygens_on_Si": 0.14, "share_of_its_oxygens_on_Hf": 0.57}, "Tc": {"effective_coordination_number": 4.12, "oxygen_bond_angstrom": 1.73, "share_of_its_oxygens_on_Si": 0.0, "share_of_its_oxygens_on_Hf": 0.47}}, "Si_O_Si_bridges": 46, "oxygens_on_one_Si": 4, "O_O_bonds": 0}, "structure_from_the_learned_potentials": {"cell_angstrom": [10.5, 10.5, 31.0], "elements": "O O O Si O O Si O O Si Si Si O O Si Si O Si O Si O Si Si Si O O Si O Si O O O Si Si O O Si O O Si O O Si O O O O O O O O O O Si O Si Si O O Si O O O O O O O O Si O O O O Hf Hf O O O O O O O O Hf Hf O O Hf O O O Hf O O O O Hf Hf O O O O Hf O Hf O O O Hf O Hf Hf O O O O O Hf Hf Hf O O O Hf Hf O O Hf O Hf O O O Hf O Hf O O O O Hf O Hf O Tc O O Tc O O Tc O O Al Al O O O O O O O O Tc O O O O Al Al O O", "tags": "0110111100111100010000100000110111010111101111010000110011100111100010102121122122212112121111111122221112222122121112211221221112222211211222111111111111111111111111111111", "positions_angstrom": [[9.99, 1.163, 5.635], [6.677, 0.927, 11.222], [2.792, 10.479, 14.764], [6.334, 0.602, 7.425], [10.175, 8.055, 9.56], [1.274, 2.739, 10.386], [8.838, 3.171, 11.609], [0.511, 8.956, 11.738], [8.33, 4.993, 8.127], [7.31, 4.896, 9.392], [0.204, 1.812, 9.602], [4.148, 8.664, 10.037], [6.624, 8.769, 10.79], [9.376, 2.054, 10.53], [10.016, 8.405, 8.015], [2.273, 7.023, 7.245], [2.165, 5.665, 6.347], [7.138, 7.332, 11.345], [5.89, 4.426, 8.711], [10.462, 2.546, 6.424], [2.137, 4.033, 8.416], [7.879, 7.685, 6.202], [4.64, 7.313, 12.796], [8.198, 4.75, 6.511], [9.816, 9.944, 7.515], [5.176, 10.099, 6.873], [4.969, 8.501, 7.095], [7.59, 0.715, 6.406], [3.996, 3.696, 11.562], [6.998, 6.314, 10.112], [8.616, 7.689, 7.639], [4.348, 2.255, 10.923], [1.19, 3.939, 11.449], [9.648, 8.593, 10.981], [2.608, 6.528, 8.77], [7.861, 4.025, 10.637], [9.007, 10.452, 6.19], [5.063, 4.155, 12.636], [3.823, 4.732, 10.333], [7.273, 10.2, 10.342], [2.473, 10.402, 12.107], [3.49, 7.952, 6.65], [3.482, 10.146, 13.355], [8.706, 7.521, 11.75], [8.823, 9.958, 10.68], [4.726, 0.613, 12.965], [8.546, 9.016, 5.438], [2.52, 3.749, 12.355], [6.987, 0.029, 8.79], [0.841, 7.789, 7.294], [8.214, 6.169, 5.668], [1.482, 3.083, 6.063], [4.191, 7.515, 11.234], [5.062, 0.903, 11.409], [6.249, 7.796, 6.357], [5.566, 3.624, 7.312], [2.497, 5.152, 9.528], [6.234, 7.008, 12.673], [0.846, 0.34, 9.859], [2.477, 4.132, 6.831], [10.492, 2.224, 8.007], [8.374, 2.946, 13.118], [4.594, 10.189, 10.436], [2.54, 8.932, 9.872], [6.247, 6.942, 17.23], [5.664, 2.043, 7.625], [4.088, 3.887, 6.684], [4.992, 8.235, 8.684], [1.607, 9.813, 10.874], [6.736, 4.058, 6.264], [1.306, 5.315, 10.61], [9.41, 3.754, 6.081], [3.593, 0.402, 23.548], [1.198, 2.3, 20.279], [2.18, 5.659, 24.033], [7.119, 3.836, 20.069], [9.912, 9.553, 20.798], [8.801, 2.16, 25.513], [8.803, 9.156, 25.514], [0.73, 5.804, 17.97], [1.065, 0.41, 23.748], [6.316, 3.911, 23.748], [0.743, 9.16, 25.56], [0.197, 6.839, 16.337], [10.097, 0.409, 25.14], [1.772, 7.85, 15.541], [2.433, 5.857, 21.806], [2.181, 9.159, 24.034], [4.823, 2.099, 20.766], [8.802, 5.661, 25.515], [2.183, 0.386, 20.025], [3.636, 0.413, 21.437], [0.079, 4.276, 20.8], [2.298, 2.102, 21.89], [8.04, 5.664, 21.876], [7.624, 9.135, 21.927], [8.746, 7.521, 21.27], [9.952, 3.61, 14.426], [8.844, 7.404, 23.556], [3.551, 9.157, 25.506], [8.845, 0.404, 23.557], [0.742, 2.16, 25.561], [3.709, 7.576, 21.428], [9.937, 1.916, 21.158], [1.355, 5.691, 20.116], [6.317, 0.412, 23.748], [3.592, 3.906, 23.55], [1.064, 3.909, 23.745], [4.844, 7.409, 25.135], [1.971, 3.808, 19.059], [7.433, 9.16, 24.041], [2.179, 2.16, 24.033], [1.076, 8.887, 17.972], [5.99, 2.159, 25.561], [0.124, 7.172, 20.626], [9.032, 7.728, 16.702], [4.984, 4.976, 21.355], [4.844, 0.408, 25.134], [10.097, 3.908, 25.139], [2.102, 1.984, 15.326], [7.57, 2.149, 21.98], [1.066, 7.408, 23.747], [6.318, 7.411, 23.75], [8.751, 3.784, 21.478], [4.844, 3.909, 25.134], [5.991, 5.659, 25.562], [2.307, 9.077, 21.869], [1.156, 9.028, 19.97], [8.934, 3.109, 18.393], [7.431, 2.16, 24.04], [3.55, 2.157, 25.504], [3.551, 5.66, 25.505], [0.744, 5.658, 25.56], [10.097, 7.408, 25.139], [2.875, 5.353, 16.372], [2.516, 9.529, 16.776], [3.594, 7.405, 23.548], [2.227, 0.926, 17.008], [7.912, 0.71, 19.472], [8.842, 3.908, 23.557], [7.432, 5.66, 24.042], [5.991, 9.161, 25.561], [8.562, 0.389, 21.465], [0.653, 2.146, 13.992], [9.018, 1.429, 18.3], [10.315, 5.515, 14.946], [8.093, 7.242, 19.486], [5.39, 3.729, 20.284], [5.053, 7.274, 19.589], [6.373, 1.676, 14.838], [5.212, 8.161, 18.13], [4.029, 9.525, 18.246], [4.0, 6.232, 13.955], [3.225, 6.802, 15.546], [4.452, 4.424, 14.239], [8.7, 0.843, 16.754], [0.894, 3.351, 16.26], [4.697, 4.17, 18.833], [4.115, 8.656, 13.526], [2.532, 7.459, 19.795], [3.618, 3.075, 14.895], [8.447, 3.358, 15.798], [6.298, 2.565, 17.372], [6.734, 2.982, 15.799], [0.154, 1.065, 18.729], [5.897, 4.459, 15.303], [4.75, 9.315, 21.287], [10.24, 4.035, 12.163], [1.741, 4.432, 17.357], [7.801, 7.66, 17.86], [6.672, 9.143, 18.221], [4.112, 7.997, 16.504]]}, "structure_after_r2SCAN": {"cell_angstrom": [10.5, 10.5, 31.0], "elements": "O O O Si O O Si O O Si Si Si O O Si Si O Si O Si O Si Si Si O O Si O Si O O O Si Si O O Si O O Si O O Si O O O O O O O O O O Si O Si Si O O Si O O O O O O O O Si O O O O Hf Hf O O O O O O O O Hf Hf O O Hf O O O Hf O O O O Hf Hf O O O O Hf O Hf O O O Hf O Hf Hf O O O O O Hf Hf Hf O O O Hf Hf O O Hf O Hf O O O Hf O Hf O O O O Hf O Hf O Tc O O Tc O O Tc O O Al Al O O O O O O O O Tc O O O O Al Al O O", "tags": "0110111100111100010000100000110111010111101111010000110011100111100010102121122122212112121111111122221112222122121112211221221112222211211222111111111111111111111111111111", "positions_angstrom": [[9.99, 1.163, 5.635], [6.674, 0.96, 11.194], [2.7, 10.43, 14.612], [6.334, 0.602, 7.425], [10.16, 8.06, 9.562], [1.219, 2.734, 10.385], [8.753, 3.107, 11.54], [0.528, 8.964, 11.714], [8.33, 4.993, 8.127], [7.31, 4.896, 9.392], [0.176, 1.804, 9.582], [4.137, 8.718, 9.989], [6.623, 8.785, 10.798], [9.313, 2.028, 10.448], [10.016, 8.405, 8.015], [2.273, 7.023, 7.245], [2.165, 5.665, 6.347], [7.147, 7.344, 11.33], [5.89, 4.426, 8.711], [10.462, 2.546, 6.424], [2.137, 4.033, 8.416], [7.879, 7.685, 6.202], [4.614, 7.316, 12.683], [8.198, 4.75, 6.511], [9.816, 9.944, 7.515], [5.176, 10.099, 6.873], [4.969, 8.501, 7.095], [7.59, 0.715, 6.406], [3.904, 3.708, 11.668], [7.053, 6.33, 10.093], [8.616, 7.689, 7.639], [4.318, 2.31, 10.954], [1.086, 3.95, 11.42], [9.647, 8.602, 10.986], [2.608, 6.528, 8.77], [7.763, 3.972, 10.613], [9.007, 10.452, 6.19], [4.845, 4.093, 12.869], [3.773, 4.757, 10.428], [7.272, 10.214, 10.342], [2.491, 10.431, 12.01], [3.49, 7.952, 6.65], [3.493, 10.147, 13.252], [8.707, 7.541, 11.771], [8.819, 9.965, 10.694], [4.727, 0.627, 12.927], [8.546, 9.016, 5.438], [2.376, 3.761, 12.382], [6.987, 0.029, 8.79], [0.841, 7.789, 7.294], [8.214, 6.169, 5.668], [1.482, 3.083, 6.063], [4.168, 7.55, 11.142], [5.058, 0.952, 11.377], [6.249, 7.796, 6.357], [5.566, 3.624, 7.312], [2.487, 5.154, 9.54], [6.202, 6.979, 12.611], [0.814, 0.337, 9.82], [2.477, 4.132, 6.831], [10.492, 2.224, 8.007], [8.268, 2.856, 13.026], [4.602, 10.236, 10.389], [2.534, 8.975, 9.793], [5.97, 6.986, 16.86], [5.664, 2.043, 7.625], [4.088, 3.887, 6.684], [4.992, 8.235, 8.684], [1.596, 9.821, 10.814], [6.736, 4.058, 6.264], [1.245, 5.312, 10.569], [9.41, 3.754, 6.081], [3.368, 0.406, 23.099], [0.962, 2.3, 19.842], [1.956, 5.662, 23.584], [6.843, 3.878, 19.662], [9.655, 9.527, 20.384], [8.576, 2.164, 25.063], [8.578, 9.16, 25.064], [0.683, 5.853, 17.516], [0.84, 0.413, 23.298], [6.092, 3.914, 23.299], [0.518, 9.164, 25.11], [-0.025, 6.936, 15.993], [9.872, 0.412, 24.69], [1.568, 7.89, 15.173], [2.216, 5.865, 21.378], [1.956, 9.162, 23.584], [4.559, 2.158, 20.295], [8.577, 5.664, 25.066], [1.916, 0.361, 19.603], [3.387, 0.421, 20.992], [-0.108, 4.26, 20.389], [2.067, 2.108, 21.434], [7.817, 5.664, 21.42], [7.378, 9.14, 21.474], [8.519, 7.53, 20.838], [9.79, 3.61, 14.286], [8.62, 7.407, 23.106], [3.326, 9.16, 25.057], [8.62, 0.408, 23.107], [0.518, 2.164, 25.111], [3.51, 7.576, 21.0], [9.715, 1.901, 20.737], [1.161, 5.676, 19.704], [6.092, 0.415, 23.298], [3.367, 3.91, 23.1], [0.839, 3.912, 23.296], [4.62, 7.412, 24.685], [1.798, 3.812, 18.633], [7.208, 9.164, 23.591], [1.954, 2.164, 23.583], [0.747, 8.778, 17.592], [5.766, 2.163, 25.112], [-0.091, 7.147, 20.219], [8.741, 7.735, 16.227], [4.715, 5.035, 20.899], [4.619, 0.412, 24.684], [9.872, 3.912, 24.69], [1.825, 1.851, 15.093], [7.341, 2.158, 21.518], [0.841, 7.412, 23.297], [6.093, 7.414, 23.3], [8.533, 3.788, 21.023], [4.62, 3.912, 24.684], [5.766, 5.662, 25.112], [2.077, 9.072, 21.432], [0.898, 8.983, 19.607], [8.836, 3.244, 18.201], [7.206, 2.164, 23.59], [3.325, 2.161, 25.054], [3.327, 5.664, 25.055], [0.52, 5.662, 25.11], [9.872, 7.412, 24.689], [2.777, 5.25, 15.769], [2.253, 9.484, 16.519], [3.369, 7.408, 23.099], [1.828, 0.832, 16.786], [7.696, 0.732, 19.007], [8.617, 3.911, 23.107], [7.207, 5.663, 23.592], [5.766, 9.165, 25.111], [8.316, 0.397, 21.03], [0.411, 2.081, 13.75], [8.788, 1.573, 17.911], [10.248, 5.535, 14.658], [7.901, 7.245, 19.036], [5.116, 3.788, 19.82], [4.907, 7.366, 19.246], [6.236, 1.944, 14.628], [5.034, 8.249, 17.779], [3.812, 9.545, 17.96], [3.834, 6.273, 13.708], [3.012, 6.878, 15.174], [3.985, 4.426, 14.406], [8.532, 1.153, 16.295], [0.66, 3.323, 15.987], [4.453, 4.232, 18.35], [4.152, 8.679, 13.431], [2.336, 7.453, 19.366], [3.412, 2.862, 14.903], [8.159, 3.78, 15.589], [6.293, 2.522, 17.269], [6.523, 3.156, 15.713], [-0.126, 1.051, 18.311], [5.476, 4.534, 15.462], [4.516, 9.34, 20.885], [10.102, 4.051, 12.058], [1.616, 4.44, 16.933], [7.573, 7.664, 17.431], [6.499, 9.201, 17.785], [3.843, 7.98, 16.256]]}, "run_times": ["melt and quench of 2 cells with the learned potential PET-MAD, 64 runs (172 atoms): 3,551 to 6,414 s each on 4 vCPUs (AMD EPYC, Intel Xeon).", "r²SCAN relaxation, 128 runs (172 atoms): 168 to 1,793 s each on 16 vCPUs (AMD EPYC, Intel Xeon).", "HSE06 single point, 2 runs (172 atoms): 1,101 to 1,253 s each on 16 vCPUs (AMD EPYC, Intel Xeon)."]}